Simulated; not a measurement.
{"material": "Si₀.₀₆₂₅Ge₀.₉₃₇₅/Si₀.₁₈₇₅Ge₀.₈₁₂₅ on Ge(001)", "family": "junctions of silicon, germanium and tin", "design": {"substrate": "Ge", "face": "001", "first": "Si0.0625Ge0.9375", "second": "Si0.1875Ge0.8125"}, "junction": "Si₀.₀₆₂₅Ge₀.₉₃₇₅/Si₀.₁₈₇₅Ge₀.₈₁₂₅ on Ge(001)", "substrate": "Ge", "face": "001", "method": "VASP. Each layer is strained to the substrate's lattice and relaxed in r²SCAN+rVV10. Its band edges are HSE06's, plus the shift that spin–orbit coupling gives the valence edge in r²SCAN. A superlattice of the two, relaxed in r²SCAN, lines them up. An alloy's conduction edge is the centre of its lowest unfolded valley. Its valence edge comes from the centre of its cell's three top levels, split again by the standard three-band formula, with its parents' calculated splitting under this strain and the cell's own strength of spin–orbit coupling.", "check_against_measurements": {"summary": "Against 19 measured junctions on (001), the barrier for holes missed by 0.10 eV on average, which passed narrowly. Most were measured by only one laboratory each, 17 have pure silicon as one side, and only three differ in tin, by up to 10%. The four barriers for electrons all join silicon to alloys with at most 35% germanium, so those in germanium-rich or tin alloys are unchecked, as are junctions of germanium with its tin alloys, the (110) face and the gaps.", "properties": {"barrier for holes": {"bar": "met", "least_change_taken_as_resolved": "0.2 eV"}, "barrier for electrons": {"bar": "missed, with only four measured junctions against the six needed, though those were 0.05 eV off on average", "least_change_taken_as_resolved": "0.2 eV"}}}, "limits": "The atoms are at rest and the interfaces abrupt. Each layer is taken as coherent and uniform, whether or not it could be grown so. This method's gaps are mostly too small, by up to about 0.3 eV in cubic III–V compounds, 0.5 in cubic II–VI ones and 0.9 in ZnO, so it can close a narrow gap that is really open. Against the centre of the top levels in cells of 256 atoms, in r²SCAN without spin–orbit coupling, an alloy's valence edge was mostly within 0.04 eV, but up to 0.12 too low in alloys of very unlike anions, whose highest, partly localised level lay up to 0.18 above it. The small cell also mixes the valleys, so the conduction edge can lie 0.3 eV above the cell's lowest level, and is then uncertain by about 0.1.", "definition": "A barrier is the step in energy that a carrier meets in passing from the first layer into the second, as the mean of the superlattice's two interfaces. For electrons it is the second layer's conduction edge less the first's, and for holes the first layer's valence edge less the second's.", "barriers_eV": {"HSE06": {"electrons": -0.012, "holes": 0.051}, "HSE06 with spin–orbit coupling": {"electrons": -0.012, "holes": 0.075}}, "alignment_as_calculated": "of type II, with electrons in the second layer and holes in the first, whose edges lie 0.75 eV apart, though its smaller barrier is near enough to zero for the method's error to change the type", "first_layer": {"material": "Si0.0625Ge0.9375", "cell": "one special quasirandom structure of 32 atoms", "unstrained_a_by_Vegards_law_A": 5.637, "mean_strain_in_plane_percent": 0.23, "strain_along_growth_axis_percent": -0.19, "mean_tensile_stress_in_plane_GPa": 0.4, "mean_bond_lengths_A": {"Ge–Ge": 2.448, "Si–Ge": 2.409}, "band_gap_eV": {"HSE06": 0.842, "HSE06 with spin–orbit coupling": 0.76}, "HSE06_valleys_above_conduction_edge_eV": {"L": [0.0, 0.0, 0.0, 0.0], "Δ": [0.2, 0.2, 0.15], "Γ": [0.19], "X": [0.38, 0.34, 0.31]}, "splitting_of_top_two_valence_bands_from_its_parents_under_this_strain_eV": 0.021, "small_cells_own_highest_level_above_the_valence_edge_eV": 0.001, "structure_before_relaxing": {"cell_A": [[7.99, 0.0, 0.0], [0.0, 7.99, 0.0], [0.0, 0.0, 11.25]], "symbols": ["Ge", "Si", "Ge", "Ge", "Ge", "Ge", "Ge", "Ge", "Ge", "Ge", "Ge", "Ge", "Ge", "Ge", "Ge", "Ge", "Ge", "Ge", "Ge", "Ge", "Ge", "Ge", "Ge", "Si", "Ge", "Ge", "Ge", "Ge", "Ge", "Ge", "Ge", "Ge"], "positions_A": [[0.0, 0.0, 0.703], [1.998, 0.0, 2.109], [1.998, 1.998, 3.516], [0.0, 1.998, 4.922], [0.0, 0.0, 6.328], [1.998, 0.0, 7.734], [1.998, 1.998, 9.14], [0.0, 1.998, 10.547], [0.0, 3.995, 0.703], [1.998, 3.995, 2.109], [1.998, 5.993, 3.516], [0.0, 5.993, 4.922], [0.0, 3.995, 6.328], [1.998, 3.995, 7.734], [1.998, 5.993, 9.14], [0.0, 5.993, 10.547], [3.995, 0.0, 0.703], [5.993, 0.0, 2.109], [5.993, 1.998, 3.516], [3.995, 1.998, 4.922], [3.995, 0.0, 6.328], [5.993, 0.0, 7.734], [5.993, 1.998, 9.14], [3.995, 1.998, 10.547], [3.995, 3.995, 0.703], [5.993, 3.995, 2.109], [5.993, 5.993, 3.516], [3.995, 5.993, 4.922], [3.995, 3.995, 6.328], [5.993, 3.995, 7.734], [5.993, 5.993, 9.14], [3.995, 5.993, 10.547]]}, "structure_after_relaxing": {"cell_A": [[7.99, 0.0, 0.0], [0.0, 7.99, 0.0], [0.0, 0.0, 11.253]], "symbols": ["Ge", "Si", "Ge", "Ge", "Ge", "Ge", "Ge", "Ge", "Ge", "Ge", "Ge", "Ge", "Ge", "Ge", "Ge", "Ge", "Ge", "Ge", "Ge", "Ge", "Ge", "Ge", "Ge", "Si", "Ge", "Ge", "Ge", "Ge", "Ge", "Ge", "Ge", "Ge"], "positions_A": [[0.028, 0.001, 0.727], [2.002, 0.004, 2.103], [1.998, 1.969, 3.493], [0.005, 1.994, 4.917], [0.0, 0.005, 6.336], [2.002, 0.005, 7.743], [2.026, 1.998, 9.167], [0.004, 1.993, 10.556], [0.0, 3.995, 0.703], [2.002, 3.991, 2.103], [2.003, 6.021, 3.486], [0.005, 5.997, 4.917], [0.004, 3.991, 6.33], [2.002, 3.99, 7.743], [1.998, 5.993, 9.143], [0.004, 5.998, 10.556], [3.967, 0.028, 0.703], [5.988, 0.004, 2.104], [5.993, 1.997, 3.517], [3.99, 1.993, 4.917], [3.995, 0.0, 6.33], [5.989, 0.005, 7.743], [5.965, 1.993, 9.173], [3.991, 1.993, 10.557], [3.994, 3.968, 0.68], [5.988, 3.991, 2.104], [5.989, 5.993, 3.511], [3.991, 5.997, 4.917], [3.991, 3.995, 6.324], [5.988, 3.99, 7.743], [5.992, 5.997, 9.149], [3.991, 5.997, 10.556]]}}, "second_layer": {"material": "Si0.1875Ge0.8125", "cell": "one special quasirandom structure of 32 atoms", "unstrained_a_by_Vegards_law_A": 5.609, "mean_strain_in_plane_percent": 0.73, "strain_along_growth_axis_percent": -0.67, "mean_tensile_stress_in_plane_GPa": 1.2, "mean_bond_lengths_A": {"Ge–Ge": 2.45, "Si–Ge": 2.412, "Si–Si": 2.372}, "band_gap_eV": {"HSE06": 0.881, "HSE06 with spin–orbit coupling": 0.824}, "HSE06_valleys_above_conduction_edge_eV": {"Δ": [0.15, 0.15, 0.0], "L": [0.05, 0.06, 0.06, 0.05], "X": [0.27, 0.25, 0.14], "Γ": [0.44]}, "splitting_of_top_two_valence_bands_from_its_parents_under_this_strain_eV": 0.071, "small_cells_own_highest_level_above_the_valence_edge_eV": 0.003, "structure_before_relaxing": {"cell_A": [[7.99, 0.0, 0.0], [0.0, 7.99, 0.0], [0.0, 0.0, 11.141]], "symbols": ["Ge", "Ge", "Si", "Ge", "Si", "Ge", "Ge", "Ge", "Ge", "Ge", "Ge", "Ge", "Si", "Ge", "Ge", "Ge", "Ge", "Si", "Ge", "Ge", "Ge", "Ge", "Ge", "Ge", "Ge", "Ge", "Si", "Ge", "Ge", "Si", "Ge", "Ge"], "positions_A": [[0.0, 0.0, 0.696], [1.998, 0.0, 2.089], [1.998, 1.998, 3.482], [0.0, 1.998, 4.874], [0.0, 0.0, 6.267], [1.998, 0.0, 7.66], [1.998, 1.998, 9.052], [0.0, 1.998, 10.445], [0.0, 3.995, 0.696], [1.998, 3.995, 2.089], [1.998, 5.993, 3.482], [0.0, 5.993, 4.874], [0.0, 3.995, 6.267], [1.998, 3.995, 7.66], [1.998, 5.993, 9.052], [0.0, 5.993, 10.445], [3.995, 0.0, 0.696], [5.993, 0.0, 2.089], [5.993, 1.998, 3.482], [3.995, 1.998, 4.874], [3.995, 0.0, 6.267], [5.993, 0.0, 7.66], [5.993, 1.998, 9.052], [3.995, 1.998, 10.445], [3.995, 3.995, 0.696], [5.993, 3.995, 2.089], [5.993, 5.993, 3.482], [3.995, 5.993, 4.874], [3.995, 3.995, 6.267], [5.993, 3.995, 7.66], [5.993, 5.993, 9.052], [3.995, 5.993, 10.445]]}, "structure_after_relaxing": {"cell_A": [[7.99, 0.0, 0.0], [0.0, 7.99, 0.0], [0.0, 0.0, 11.143]], "symbols": ["Ge", "Ge", "Si", "Ge", "Si", "Ge", "Ge", "Ge", "Ge", "Ge", "Ge", "Ge", "Si", "Ge", "Ge", "Ge", "Ge", "Si", "Ge", "Ge", "Ge", "Ge", "Ge", "Ge", "Ge", "Ge", "Si", "Ge", "Ge", "Si", "Ge", "Ge"], "positions_A": [[-0.031, -0.001, 0.726], [1.993, 0.026, 2.118], [1.989, 2.001, 3.501], [0.019, 1.998, 4.898], [-0.001, 0.001, 6.255], [1.969, -0.005, 7.632], [1.989, 1.993, 9.048], [-0.013, 1.997, 10.454], [-0.0, 3.995, 0.709], [1.993, 3.968, 2.119], [1.988, 5.989, 3.502], [-0.036, 5.994, 4.898], [-0.029, 3.995, 6.27], [1.97, 4.0, 7.633], [1.99, 5.997, 9.048], [-0.004, 5.992, 10.453], [4.026, -0.001, 0.724], [5.997, -0.026, 2.117], [6.001, 1.971, 3.472], [3.976, 1.999, 4.852], [3.995, 0.001, 6.255], [6.021, 0.005, 7.632], [6.002, 2.025, 9.019], [4.008, 1.997, 10.44], [3.995, 3.995, 0.708], [5.997, 4.022, 2.118], [6.001, 6.019, 3.474], [4.029, 5.993, 4.852], [4.026, 3.995, 6.271], [6.02, 3.991, 7.632], [6.002, 5.966, 9.019], [4.0, 5.992, 10.44]]}}, "superlattice_before_relaxing": {"cell_A": [[7.99, 0.0, 0.0], [0.0, 7.99, 0.0], [0.0, 0.0, 33.594]], "symbols": ["Ge", "Si", "Ge", "Ge", "Ge", "Ge", "Ge", "Ge", "Ge", "Ge", "Ge", "Ge", "Ge", "Ge", "Ge", "Ge", "Ge", "Ge", "Ge", "Ge", "Ge", "Ge", "Ge", "Si", "Ge", "Ge", "Ge", "Ge", "Ge", "Ge", "Ge", "Ge", "Ge", "Si", "Ge", "Ge", "Ge", "Ge", "Ge", "Ge", "Ge", "Ge", "Ge", "Ge", "Ge", "Ge", "Ge", "Ge", "Ge", "Ge", "Si", "Ge", "Si", "Ge", "Ge", "Ge", "Ge", "Ge", "Ge", "Ge", "Si", "Ge", "Ge", "Ge", "Ge", "Si", "Ge", "Ge", "Ge", "Ge", "Ge", "Ge", "Ge", "Ge", "Si", "Ge", "Ge", "Si", "Ge", "Ge", "Ge", "Ge", "Si", "Ge", "Ge", "Ge", "Ge", "Ge", "Ge", "Si", "Ge", "Ge", "Ge", "Ge", "Si", "Ge"], "positions_A": [[0.028, 0.001, 0.727], [2.002, 0.004, 2.103], [1.998, 1.969, 3.493], [0.005, 1.994, 4.917], [0.0, 0.005, 6.336], [2.002, 0.005, 7.743], [2.026, 1.998, 9.167], [0.004, 1.993, 10.556], [0.0, 3.995, 0.703], [2.002, 3.991, 2.103], [2.003, 6.021, 3.486], [0.005, 5.997, 4.917], [0.004, 3.991, 6.33], [2.002, 3.99, 7.743], [1.998, 5.993, 9.143], [0.004, 5.998, 10.556], [3.967, 0.028, 0.703], [5.988, 0.004, 2.104], [5.993, 1.997, 3.517], [3.99, 1.993, 4.917], [3.995, 0.0, 6.33], [5.989, 0.005, 7.743], [5.965, 1.993, 9.173], [3.991, 1.993, 10.557], [3.994, 3.968, 0.68], [5.988, 3.991, 2.104], [5.989, 5.993, 3.511], [3.991, 5.997, 4.917], [3.991, 3.995, 6.324], [5.988, 3.99, 7.743], [5.992, 5.997, 9.149], [3.991, 5.997, 10.556], [0.028, 0.001, 11.98], [2.002, 0.004, 13.356], [1.998, 1.969, 14.746], [0.005, 1.994, 16.17], [0.0, 3.995, 11.956], [2.002, 3.991, 13.356], [2.003, 6.021, 14.739], [0.005, 5.997, 16.17], [3.967, 0.028, 11.956], [5.988, 0.004, 13.356], [5.993, 1.997, 14.77], [3.99, 1.993, 16.169], [3.994, 3.968, 11.933], [5.988, 3.991, 13.356], [5.989, 5.993, 14.764], [3.991, 5.997, 16.169], [7.959, 7.989, 17.605], [1.993, 0.026, 18.998], [1.989, 2.001, 20.38], [0.019, 1.998, 21.777], [7.989, 0.001, 23.135], [1.969, 7.986, 24.512], [1.989, 1.993, 25.927], [7.977, 1.997, 27.333], [7.99, 3.995, 17.589], [1.993, 3.968, 18.998], [1.988, 5.989, 20.381], [7.955, 5.994, 21.778], [7.961, 3.995, 23.15], [1.97, 4.0, 24.512], [1.99, 5.997, 25.927], [7.987, 5.992, 27.333], [4.026, 7.989, 17.604], [5.997, 7.965, 18.996], [6.001, 1.971, 20.352], [3.976, 1.999, 21.731], [3.995, 0.001, 23.134], [6.021, 0.005, 24.511], [6.002, 2.025, 25.898], [4.008, 1.997, 27.319], [3.995, 3.995, 17.588], [5.997, 4.022, 18.997], [6.001, 6.019, 20.353], [4.029, 5.993, 21.731], [4.026, 3.995, 23.15], [6.02, 3.991, 24.511], [6.002, 5.966, 25.898], [4.0, 5.992, 27.319], [7.959, 7.989, 28.748], [1.993, 0.026, 30.141], [1.989, 2.001, 31.524], [0.019, 1.998, 32.92], [7.99, 3.995, 28.732], [1.993, 3.968, 30.141], [1.988, 5.989, 31.524], [7.955, 5.994, 32.921], [4.026, 7.989, 28.747], [5.997, 7.965, 30.139], [6.001, 1.971, 31.495], [3.976, 1.999, 32.874], [3.995, 3.995, 28.731], [5.997, 4.022, 30.14], [6.001, 6.019, 31.496], [4.029, 5.993, 32.874]]}, "superlattice_after_relaxing": {"cell_A": [[7.99, 0.0, 0.0], [0.0, 7.99, 0.0], [0.0, 0.0, 33.594]], "symbols": ["Ge", "Si", "Ge", "Ge", "Ge", "Ge", "Ge", "Ge", "Ge", "Ge", "Ge", "Ge", "Ge", "Ge", "Ge", "Ge", "Ge", "Ge", "Ge", "Ge", "Ge", "Ge", "Ge", "Si", "Ge", "Ge", "Ge", "Ge", "Ge", "Ge", "Ge", "Ge", "Ge", "Si", "Ge", "Ge", "Ge", "Ge", "Ge", "Ge", "Ge", "Ge", "Ge", "Ge", "Ge", "Ge", "Ge", "Ge", "Ge", "Ge", "Si", "Ge", "Si", "Ge", "Ge", "Ge", "Ge", "Ge", "Ge", "Ge", "Si", "Ge", "Ge", "Ge", "Ge", "Si", "Ge", "Ge", "Ge", "Ge", "Ge", "Ge", "Ge", "Ge", "Si", "Ge", "Ge", "Si", "Ge", "Ge", "Ge", "Ge", "Si", "Ge", "Ge", "Ge", "Ge", "Ge", "Ge", "Si", "Ge", "Ge", "Ge", "Ge", "Si", "Ge"], "positions_A": [[0.028, 0.0, 0.731], [1.998, -0.005, 2.112], [1.997, 1.972, 3.488], [0.007, 1.995, 4.92], [0.001, 0.006, 6.342], [2.002, 0.005, 7.748], [2.026, 1.998, 9.172], [0.005, 1.993, 10.562], [-0.005, 3.997, 0.695], [1.999, 4.001, 2.101], [1.998, 6.019, 3.499], [0.004, 5.996, 4.928], [0.005, 3.989, 6.337], [2.002, 3.99, 7.749], [1.998, 5.993, 9.147], [0.005, 5.997, 10.563], [3.967, 0.003, 0.727], [5.991, 0.006, 2.114], [5.993, 1.998, 3.525], [3.988, 1.994, 4.918], [3.994, 0.001, 6.333], [5.988, 0.005, 7.748], [5.965, 1.993, 9.179], [3.99, 1.994, 10.561], [4.0, 3.994, 0.691], [5.991, 3.99, 2.111], [5.992, 5.993, 3.517], [3.992, 5.996, 4.921], [3.99, 3.995, 6.328], [5.988, 3.989, 7.748], [5.992, 5.996, 9.155], [3.99, 5.997, 10.561], [0.028, 0.001, 11.986], [2.004, 0.006, 13.359], [1.999, 1.962, 14.763], [-0.004, 1.986, 16.175], [0.001, 3.994, 11.965], [2.004, 3.988, 13.37], [2.006, 6.027, 14.743], [0.008, 6.003, 16.163], [3.967, 0.029, 11.959], [5.986, 0.003, 13.36], [5.991, 1.995, 14.771], [3.999, 1.986, 16.185], [3.993, 3.967, 11.938], [5.986, 3.991, 13.362], [5.984, 5.994, 14.77], [3.987, 6.003, 16.183], [7.964, 7.987, 17.601], [1.989, 0.026, 19.004], [1.986, 2.003, 20.378], [0.018, 2.0, 21.775], [7.988, 0.001, 23.129], [1.968, 7.986, 24.506], [1.988, 1.994, 25.923], [7.975, 1.998, 27.329], [7.996, 3.997, 17.563], [1.989, 3.968, 18.993], [1.986, 5.987, 20.379], [7.953, 5.992, 21.775], [7.96, 3.996, 23.147], [1.969, 4.0, 24.507], [1.989, 5.996, 25.923], [7.985, 5.991, 27.33], [4.02, 7.989, 17.618], [6.0, 7.963, 18.991], [6.004, 1.972, 20.342], [3.977, 2.0, 21.723], [3.996, 0.001, 23.127], [6.021, 0.005, 24.505], [6.003, 2.027, 25.89], [4.011, 1.998, 27.311], [3.988, 3.995, 17.58], [6.0, 4.023, 18.979], [6.003, 6.017, 20.345], [4.03, 5.992, 21.724], [4.027, 3.996, 23.145], [6.021, 3.991, 24.505], [6.004, 5.965, 25.89], [4.003, 5.991, 27.311], [7.956, 7.99, 28.744], [1.998, 0.026, 30.123], [1.998, 1.993, 31.507], [0.028, 1.988, 32.89], [7.988, 3.994, 28.734], [1.999, 3.968, 30.136], [1.998, 5.996, 31.509], [7.963, 6.005, 32.889], [4.029, 7.989, 28.734], [5.992, 7.964, 30.134], [5.994, 1.964, 31.496], [3.968, 1.987, 32.884], [3.998, 3.995, 28.724], [5.992, 4.023, 30.146], [5.991, 6.027, 31.499], [4.022, 6.005, 32.887]]}, "run_times": ["r²SCAN+rVV10 relaxation of a strained layer in VASP, 2 runs (32 atoms): 1,365 to 2,108 s each on 16 vCPUs (AMD EPYC, Intel Xeon).", "r²SCAN and HSE06 levels of a strained layer in VASP, 2 runs (32 atoms): 2,343 to 4,046 s each on 16 vCPUs (AMD EPYC, Intel Xeon).", "r²SCAN levels of a strained layer, without and with spin–orbit coupling, in VASP, 2 runs (32 atoms): 776 to 821 s each on 16 vCPUs (Intel Xeon).", "r²SCAN relaxation of the superlattice in VASP (96 atoms): 546 s on 60 vCPUs (AMD EPYC)."]}